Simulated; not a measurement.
{"formula": "LaYCo4P4", "space_group": "P4/mmm", "property": "electric field gradients and quadrupole couplings", "method": {"name": "r²SCAN", "program": "dft", "known_error": "In our tests on 74 crystals, none a known magnet or with a U, 83 quadrupole couplings lay typically 10% from the measured ones, but small ones can be far off, and in four salts with nearly degenerate d orbitals Fe's Mössbauer splittings were mostly 1.6 to 3 times too large."}, "notes": ["The gradients are for atoms at rest. Vzz is the tensor's principal value of largest size. A coupling is the size of eQVzz/h, for the isotope's tabulated quadrupole moment Q (Stone, IAEA, INDC(NDS)-0833, 2021). A site's number counts its element's sites in the structure's order.", "The gradients are those of the magnetic state, whose order, uneven filling of the orbitals or slight distortion can give a site a gradient or an asymmetry that the structure's symmetry forbids. Where it makes a site's atoms differ, the largest is given. An NQR line leaves out the hyperfine field of that order, which would split it.", "The remaining notes are on the crystal's structure and ground state.", "r²SCAN can give a metal moments that are too large, or that the real one lacks, and can choose the wrong order."], "caution": "Some of these results are doubtful; see the notes after them.", "structure": {"cell": {"a": 3.838, "c": 10.072}, "sites": [["La", "1a", 0, 0, 0], ["Y", "1d", 0.5, 0.5, 0.5], ["Co", "4i", 0, 0.5, 0.2694], ["P", "2g", 0, 0, 0.3788], ["P", "2h", 0.5, 0.5, 0.159]], "relaxed_in": "r²SCAN", "starting_structure": "a guess, made by putting other elements into another crystal's structure, and relaxing or resizing it with learned potentials"}, "values": {"sites": {"La": {"Vzz_1e21_V_per_m2": -2.56, "asymmetry": 0.0, "isotope": "139La", "quadrupole_coupling_size_MHz": 12.8, "highest_NQR_line_MHz": 2.73}, "Y": {"Vzz_1e21_V_per_m2": -2.18, "asymmetry": 0.0}, "Co": {"Vzz_1e21_V_per_m2": -2.03, "asymmetry": 0.57, "Vzz_axis": "along c", "isotope": "59Co", "quadrupole_coupling_size_MHz": 20.7, "highest_NQR_line_MHz": 4.28}, "P1": {"Vzz_1e21_V_per_m2": 5.61, "asymmetry": 0.0}, "P2": {"Vzz_1e21_V_per_m2": 2.37, "asymmetry": 0.0}}}, "ground_state": {"method": "r²SCAN", "program": "dft", "energy_above_hull_meV_per_atom": 0, "magnetic_order": "ferromagnetic", "kind_of_order_is_decided_in_this_method": false}, "notes_on_the_results": {"notes": ["By Löwdin's projections, Co's d orbitals hold 7.99 electrons, and dxy + dx²−y² − (dxz + dyz)/2 − dz² is −0.15, with z along the axis of Vzz. These counts move charge from anions to cations, so they compare only between sites with like neighbours, and to about 0.03 electron. A positive imbalance makes Vzz more positive, but uneven p orbitals, which aren't counted, often outweigh it.", "At La, Y, P1 and P2, a coarser mesh of k-points may change the gradient by up to a quarter, or by 0.04 × 10²¹ V/m² where it is small.", "The remaining notes are on the crystal's structure and ground state.", "The magnetic order is undecided, since the lowest states are too close to rank with confidence."]}, "run_times": {"this_property": ["r²SCAN single point with electric field gradients, 2 runs (10 atoms, spin-polarised): 38 s (1,296 k-points) and 70 s (2,700 k-points) on 16 vCPUs (AMD EPYC).", "r²SCAN single point (10 atoms, 648 k-points, spin-polarised): 24 s on 16 vCPUs (AMD EPYC).", "Together these used 35 vCPU-minutes."]}}